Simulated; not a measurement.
{"formula": "CsGdZnPo3", "space_group": "Cmcm", "property": "orbital make-up of the electronic states", "method": {"name": "r²SCAN+rVV10, with Löwdin's projections of the states", "program": "our DFT code", "known_error": "In our tests on 61 crystals, our DFT code and VASP agreed within 0.05 eV on a centre and 1 point on a share nine times in ten, but another choice of orbitals often changes a share by 10 to 60% of itself, and typically moves a centre by 0.1 eV, or by 0.3 for an early metal's d and 0.7 for a metal's p."}, "notes": ["Our DFT code projects the states on free atoms' orbitals, made orthogonal by Löwdin's method, and our own script averages over energy, so counts and shares are approximate.", "A shell's centre is the mean energy of the middle 80% of its filled states, over all its element's atoms, and its marks are the means around their 10% and 90% points. Its count includes its share of the bonds, so a formally empty shell has one too.", "In our tests against measurement (in arXiv:1505.05245 and arXiv:2007.11150), r²SCAN put the d states of Zn and Cd 1.6 to 3.2 eV too high.", "r²SCAN puts Gd's filled 4f states about 3 eV too high, and its empty ones too low.", "Energies are from the valence-band top, and states are counted down to −12 eV, or −17 for Cs 5p, Gd 5d, Zn 3d and Po 6p. A shell may have gaps between its marks, so its centre is a mean and needn't be a level. Weight in a distant band can pull a mark far out, and the centre too.", "The shares of the highest filled and the lowest empty state are means over any states that are degenerate with them. Those within 0.3 eV can differ, since a flatter band nearby can outweigh that state.", "The rest of the states lies in shells that aren't named, such as most elements' outer s, or in no orbital, as between the atoms. At the lowest empty state it is so large that the named shells are a poor description. Most metals' empty p shells aren't projected on, so their neighbours' counts and shares take in part of that weight.", "The empty d shell of Cs isn't projected on, so the other atoms' shares take in part of that weight.", "The d shell of Gd is wide enough to take in part of the neighbours' states, so its weight in the filled states can be too high.", "These states are calculated without spin–orbit coupling, which would split Cs 5p, Gd 4f and Po 6p, and could mix or swap the make-up of the band edges.", "The remaining notes are on the crystal's structure and ground state.", "Nearly all the compounds of Po from which the hull is built are copies of like elements' compounds, so a missing competing phase is likelier than usual.", "The ground state's band edges weren't searched for again with spin–orbit coupling, so its gap with that may be too wide. The ground state's two gaps alone don't show whether spin–orbit coupling has inverted the bands.", "Without spin–orbit coupling, the gap in r²SCAN+rVV10 of a compound of Pb, Bi or Po can be far wider than the real one, as it is in PbTe and Bi₂Te₃.", "With spin–orbit coupling a gap in r²SCAN+rVV10 is usually too narrow, unless the bands are inverted, so it needn't be nearer the real one than the gap without.", "r²SCAN+rVV10 can choose the wrong magnetic order, or give one to a crystal that really has none."], "structure": {"cell": {"a": 4.505, "b": 16.981, "c": 11.949}, "sites": [["Cs", "4c", 0, 0.254, 0.25], ["Gd", "4a", 0, 0, 0], ["Zn", "4c", 0, 0.541, 0.25], ["Po", "4c", 0, 0.9393, 0.25], ["Po", "8f", 0, 0.3732, 0.5566]], "relaxed_in": "r²SCAN+rVV10", "starting_structure": "a guess, made by putting other elements into another crystal's structure, with its cell estimated from like compounds, by learned potentials and a fit to DFT's volumes"}, "values": {"filled_shells": {"Cs 5p": {"electrons_per_atom": 6.0, "centre_eV": -8.93, "lower_mark_eV": -9.1, "upper_mark_eV": -8.8}, "Gd 5d": {"electrons_per_atom": 1.9, "centre_eV": -2.51, "lower_mark_eV": -9.6, "upper_mark_eV": -1.2}, "Gd 4f": {"electrons_per_atom": 7.1, "centre_eV": -5.47, "lower_mark_eV": -5.5, "upper_mark_eV": -5.4}, "Zn 3d": {"electrons_per_atom": 10.0, "centre_eV": -7.1, "lower_mark_eV": -7.2, "upper_mark_eV": -7.1}, "Po 6p": {"electrons_per_atom": 4.8, "centre_eV": -1.91, "lower_mark_eV": -3.8, "upper_mark_eV": -0.8}}, "shares_within_0.3_eV_of_the_valence_band_top_percent": {"Po 6p": 90, "Gd 4f": 4, "Gd 5d": 2, "Zn 3d": 1, "the rest": 2}, "shares_within_0.3_eV_of_the_conduction_band_bottom_percent": {"Gd 4f": 88, "Gd 5d": 6, "Po 6p": 1, "the rest": 4}, "shares_of_the_highest_filled_state_percent": {"Po 6p": 92, "Gd 4f": 6, "Zn 3d": 1, "the rest": 1}, "shares_of_the_lowest_empty_state_percent": {"Gd 5d": 24, "Po 6p": 14, "the rest": 62}}, "ground_state": {"method": "r²SCAN+rVV10", "program": "our DFT code", "energy_above_hull_meV_per_atom": 0, "magnetic_order": "antiferromagnetic"}, "notes_on_the_results": {"notes": ["The highest energy at which Cs 5p holds most of the states is −8.73 eV, and the next band begins 1.55 eV above that."]}, "run_times": {"this_property": ["Our DFT code, r²SCAN+rVV10 single point with density of states (24 atoms, 3×3×3 k-mesh, 245-point k-mesh for the density of states, spin-polarised): 17 min on 16 vCPUs (Intel Xeon)."]}}